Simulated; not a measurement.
{"defect": "a vacancy of O", "passivant": "2 H", "place": "0.3 Å into the amorphous SiO₂ from interface 1, strained Si₀.₇₅Ge₀.₂₅(110) under SiO₂", "stack": "SiO₂ on strained Si₀.₇₅Ge₀.₂₅(110)", "series": ["the passivants of one O vacancy (at O161, a vacancy of O) in a stack of SiO₂ on strained Si₀.₇₅Ge₀.₂₅(110), by the passivant"], "model": "The clean cell has 231 atoms and is 10.9 × 11.5 Å in the plane. It repeats 19 Å of Si₀.₇₅Ge₀.₂₅ and 12 Å of amorphous SiO₂, with no vacuum. In the plane the Si₀.₇₅Ge₀.₂₅ has r²SCAN's lattice constant of Si (a = 5.444 Å). The alloy has its share of Ge in each plane, at random, but its atoms that bond to the film's anions are all Si, and so are those that bear H. Its band edges are those of a 16-atom cell, which in r²SCAN lay within 0.06 eV (about 10% of the gap) of the mean of six random 64-atom ones. The film is one small, fully bonded network of about 2.3 g/cm³, which stands in for the glass. The channel's atoms with one, two and three bonds to O number 10, 1 and 0 at interface 1, and 10, 0 and 0 at interface 2. The cell has the bonds of a model of SiO₂ on Si(110). That is one of 48 networks that were annealed by switching bonds under a model of springs, with six H atoms on chosen sorts of site. The learned potential PET-MAD relaxed the lowest, and r²SCAN chose among eight for a low energy, a clean gap, a small field in the channel and a usual density. The cell was aged until 47 anneals and pushes with PET-MAD proposed nothing that r²SCAN put 0.01 eV lower. r²SCAN then relaxed its atoms and its period. A real interface has many local structures, and this is only one.", "method": "Plane-wave PAW DFT in our DFT code, with waves that fade out about a cutoff of 510 eV and end at 561, the one k-point (¼, ¼, ¼) and 0.01 eV of Gaussian smearing. The meta-GGA r²SCAN and the screened hybrid HSE06 each relaxed all the atoms, at a fixed lattice. The learned potential PET-MAD, which knows no charge, relaxed 46 starts of the bare defect and 54 with the passivant, and proposed their forms. Rough neutral single points, and then the relaxed states' orbitals, suggested which charges could be stable with the Fermi level between about -1.6 and 2.5 eV on HSE06's scale below. No charge past ±4 was tried, nor past ±2 in a cell that differs from the clean one only by an O atom or an added H. r²SCAN relaxed the likeliest forms, and any that were built by rule, with the charge +2, +1, 0, −1 or −2 when bare and +2, +1, 0, −1 or −2 with the passivant. In each charge that the bare defect or the passivated one held, it also relaxed any new form among the lowest two that another learned potential found from those forms and 32 or more distortions. For the bare and the passivated defect that search had two rounds, whose starts and forms are counted together, repeats included. The second had more and other distortions, and handed up to twice as many forms to r²SCAN. HSE06 relaxed the lowest of them, and further starts. Each charge's lowest state was then solved again with a free spin and a search for lower electronic states. A charge counts only if it stays at the defect, and its periodic images are removed by this study's own solution of Komsa and Pasquarello's model for layered dielectrics. The single points are only of the charges that HSE06 holds. So small a cell can't show a shallow level. A layer's band edges are calculated apart, in the same functional on a k-mesh, and lined up by the potential at its inner atoms. They are the bulk material's, and lack a thin layer's confinement, though a monolayer's are those of the lone sheet. A crystal's have r²SCAN's shift from spin–orbit coupling, which nothing else has, and a glass's lie in the tails of its bands. No energy has vibrations or temperature.", "known_errors": "Against 10 measured activation energies of H₂'s reaction with dangling bonds and of the H's loss, with zero-point terms, HSE06 was 0.35 eV off on average (16% of their size). That missed our marks, but beat predicting no change between like cases. The others' mean misses were: HISS 0.36 eV (17%), r²SCAN 0.39 eV (18%). At the Si and Ge of a channel, its barriers counted from H₂ in the gas were on average 0.33 eV too low (21%), and its energies to free an H atom 0.48 eV too high (18%). Some of the measured barriers count from H₂ dissolved in the oxide, which could move that first error by 0.1 eV (6%) either way. Those are all in Si, SiGe, SiC or SiO₂, and no other material's, passivant's or step's energy was checked. r²SCAN's anharmonic X–H stretches were on average 2.6% from 12 measured ones, some of them on free surfaces. That failed our check, as it did no better between like cases than predicting no change. Against 10 measured levels of dangling bonds at Si and SiC under SiO₂, HSE06 was 0.58 eV off on average (28% of the gap). That failed our check, as it did no better between like cases than predicting no change. On Si its +1/0 levels were on average 0.31 eV too low (28%), and its 0/−1 levels 0.13 eV too high (12%). On SiC those of a C adatom over a second-layer C, which may not be the measured centre, were 2.01 eV too high (62%). Against 46 measured levels of main-group defects in bulk crystals, placed in the middle of such stacks' channels, HSE06 gave a value for 43, and was 0.13 eV off on average (7% of the gap). That missed our marks, but beat predicting no change between like cases. Against 24 measured levels of transition metals placed likewise, HSE06 was 0.18 eV off on average (13% of the gap). That passed our check. Against 9 measured levels in insulators, which are less surely assigned, HSE06 gave a value for 7, and was 0.54 eV off on average (8% of the insulator's calculated gap), mostly too low. That missed our marks, but beat predicting no change between like cases. Against 36 measured valence offsets at insulators, HSE06 was 0.73 eV off on average (36% of their size), mostly too low. That missed our marks, but beat predicting no change between like cases. HSE06's isotropic hyperfine couplings were a median of 22% from 9 measured ones. That missed our marks, but beat predicting no change between like cases. A 4×4 k-mesh moved r²SCAN's formation energies of seven defects by up to 0.03 eV (about 1%) in a stack on Si that is 12 Å wide, and a Si vacancy's by 0.18 eV (about 5%) in one of 11 Å. The search for forms had one round unless the method says two, and it can miss a lower one, above all in a glass. After one round, a harder search put some charge over 0.1 eV lower in r²SCAN in 18 of 70 random defects, by 0.55 eV on average (19% of those formation energies) and up to 1.3. After two, a third round did so in 8 of 50 others, by 0.47 eV on average (23% of those formation energies) and up to 1.0. A state with fewer than two unpaired electrons had our DFT code's light search for lower electronic states, and its standard one lowered none of 180 such states. In 139 defects, VASP's r²SCAN levels on the same structures differed by 0.02 eV on average (0.8% of the first layer's HSE06 gap). In 73 cases drawn at random, a wider search from another seed found a passivated form over 0.1 eV lower in r²SCAN for 21, by up to 3.44 eV (74% of its binding energy). In 69 cases, VASP's r²SCAN binding energy on the same structures differed by 0.03 eV on average (0.5%).", "notes": ["In HSE06's charge +2 the passivant has left the vacancy's neighbours, and bonds only to O179 and O205. That charge's energies and levels are those of the open vacancy with the passivant beside it.", "In HSE06's charge +1 the passivant has left the vacancy's neighbours, and bonds only to O179 and O205. That charge's energies and levels are those of the open vacancy with the passivant beside it.", "The lone interstitial: In HSE06's charge +1 it brings the new bond O128–H232.", "At a level outside the gap of Si₀.₇₅Ge₀.₂₅, one of the two charges would in time give its carrier to those bands. It stays at the defect here, since this thin cell's gap is wider or its own atoms hold it.", "Bare: In HSE06 these atoms have left their sites in the clean stack, by up to 2.3 Å: in charge −1 and −2, O205. The energies and levels of such a charge include that rearrangement.", "Bare: The defect may have further levels in its own layer's wider gap, since a charge whose orbital lies in the bands of Si₀.₇₅Ge₀.₂₅ can't be kept on it here.", "With the passivant: The defect may have further levels in its own layer's wider gap, since a charge whose orbital lies in the bands of Si₀.₇₅Ge₀.₂₅ can't be kept on it here."], "conventions": "Edges, levels and orbitals count from each functional's own valence edge of Si₀.₇₅Ge₀.₂₅, where that layer comes nearest to the bare defect, though a lone interstitial inside that layer counts from the edge at its own place. A built-in field makes that edge vary with depth, which moves any energy that changes the charge. A binding energy is what it takes to remove the passivant, and a reaction energy is negative where passivation gives energy off. An energy at an edge or at mid-gap has the Fermi level there in Si₀.₇₅Ge₀.₂₅, and each defect in its lowest held charge. Atoms keep their numbers in the clean stack, added ones follow those, and z runs across the layers. Each near atom is at its periodic image nearest the defect, so a bond may cross the cell's edge. An IAO charge is an atom's charge in our DFT code's intrinsic atomic orbitals.", "band_edges_eV": {"HSE06": {"Si₀.₇₅Ge₀.₂₅": {"valence": 0.0, "conduction": 0.9}, "amorphous SiO₂": {"valence": -3.81, "conduction": 3.66}}, "HISS": {"Si₀.₇₅Ge₀.₂₅": {"valence": 0.0, "conduction": 1.16}, "amorphous SiO₂": {"valence": -4.31, "conduction": 4.23}}, "TASK": {"Si₀.₇₅Ge₀.₂₅": {"valence": 0.0, "conduction": 0.82}, "amorphous SiO₂": {"valence": -3.56, "conduction": 4.94}}, "r²SCAN": {"Si₀.₇₅Ge₀.₂₅": {"valence": 0.0, "conduction": 0.55}, "amorphous SiO₂": {"valence": -3.2, "conduction": 3.16}}, "G₀W₀ from HSE06, in the bulk crystal, on HSE06's scale, with no like correction to the defect's levels": {"known_error": "G₀W₀'s edges aren't shown to be better than the hybrids'. It has no vertex terms or vibrations, its gap of Si is 1.41 eV, or 26% over the 1.12 measured at room temperature, and a start from r²SCAN made seven crystals' gaps 6 to 15% narrower.", "Si₀.₇₅Ge₀.₂₅": {"valence": -0.55, "conduction": 0.61}}}, "binding_energy_eV": {"against 2 free H atoms": {"with both in charge 0": {"HSE06": 5.06, "HISS": 5.24, "r²SCAN": 5.28}, "with both in charge −1": {"HSE06": 4.01, "HISS": 3.95, "r²SCAN": 4.18}, "with both in charge −2": {"HSE06": 3.54, "HISS": 3.44, "r²SCAN": 3.74}, "at the valence edge": {"HSE06": 5.06, "HISS": 5.24, "r²SCAN": 5.28}, "at mid-gap": {"HSE06": 5.06, "HISS": 5.24, "r²SCAN": 5.28}, "at the conduction edge": {"HSE06": 5.06, "HISS": 5.24, "r²SCAN": 5.28}}, "against 2 separate atoms of interstitial H, as found at one place 5.2 Å into the amorphous SiO₂": {"at the valence edge, where HSE06 gives that the charge +1": {"HSE06": 2.2, "r²SCAN": 2.94}, "at mid-gap, where HSE06 gives that the charge +1": {"HSE06": 3.1, "r²SCAN": 3.49}, "at the conduction edge, where HSE06 gives that the charge +1": {"HSE06": 3.99, "r²SCAN": 4.04}}}, "reaction_energy_at_mid-gap_eV": {"exchanging atoms with H₂ molecules": {"HSE06": -0.53, "HISS": -0.72, "r²SCAN": -0.61}}, "effect on the gap of Si₀.₇₅Ge₀.₂₅": {"bare, it is neutral across the gap; with the passivant, it is neutral across the gap": ["HSE06", "HISS", "TASK", "r²SCAN"]}, "lowest_held_charges_as_the_Fermi_level_rises_through_that_gap": {"bare": {"HSE06": ["0"], "HISS": ["0"], "TASK": ["0"], "r²SCAN": ["0"]}, "passivated": {"HSE06": ["0"], "HISS": ["0"], "TASK": ["0"], "r²SCAN": ["0"]}}, "charge_transition_levels_eV": {"bare": {"0/−1, which are never the lowest together in HSE06": {"HSE06": 2.62, "HISS": 2.86, "TASK": 2.71, "r²SCAN": 2.21}, "0/−2": {"HSE06": 1.79, "HISS": 2.08, "TASK": 1.78, "r²SCAN": 1.46}, "−1/−2, which are never the lowest together in HSE06": {"HSE06": 0.96, "HISS": 1.31, "TASK": 0.84, "r²SCAN": 0.71}}, "passivated": {"+2/+1, which are never the lowest together in HSE06": {"HSE06": 0.46, "HISS": 0.7, "TASK": 0.32, "r²SCAN": 0.2}, "+2/0": {"HSE06": -1.2, "HISS": -1.2, "TASK": -1.88, "r²SCAN": -1.53}, "+1/0, which are never the lowest together in HSE06": {"HSE06": -2.87, "HISS": -3.1, "TASK": -4.07, "r²SCAN": -3.26}, "0/−1, which are never the lowest together in HSE06": {"HSE06": 3.67, "HISS": 4.15, "TASK": 3.67, "r²SCAN": 3.31}, "0/−2": {"HSE06": 2.55, "HISS": 2.99, "TASK": 2.55, "r²SCAN": 2.23}, "−1/−2, which are never the lowest together in HSE06": {"HSE06": 1.43, "HISS": 1.82, "TASK": 1.43, "r²SCAN": 1.16}}}, "agreement_of_the_functionals": {"spread_of_the_binding_energy_at_mid-gap": "0.22 eV, or 4% of HSE06's binding energy", "all_give_the_reaction_with_the_elements_one_sign": true}, "bare_at_mid-gap_in_HSE06": [{"charge": "0", "net_spin_moment_mu_B": 0, "atoms": [{"atom": "Si137", "bonds_angstrom": {"O166": 1.614, "O179": 1.63, "O205": 1.64, "Si112": 2.425}, "bond_angles_degrees": [104.2, 105.7, 107.0, 112.6, 112.8, 113.6], "iao_charge": 1.47, "iao_charge_in_the_clean_stack": 1.81}, {"atom": "Si112", "bonds_angstrom": {"Si119": 2.347, "Si137": 2.425, "Ge101": 2.43, "Si109": 2.436}, "bond_angles_degrees": [88.0, 101.8, 102.9, 108.0, 108.8, 144.1], "iao_charge": -0.17, "iao_charge_in_the_clean_stack": 0.53}], "distances_across_the_defect_angstrom": {"Si137–Si112": 2.43}, "new_bonds_angstrom": {"Si112–Si137": 2.43}, "largest_move_of_a_host_atom_angstrom": {"within 5 Å": 0.47, "beyond": 0.17}, "included_correction_for_periodic_images_eV": 0.0}], "passivated_in_HSE06": [{"charge": "+2", "net_spin_moment_mu_B": 0, "atoms": [{"atom": "H232", "bonds_angstrom": {"O179": 0.985}, "iao_charge": 0.43}, {"atom": "H233", "bonds_angstrom": {"O205": 0.985}, "iao_charge": 0.42}, {"atom": "Si137", "bonds_angstrom": {"O166": 1.582, "O179": 1.752, "O205": 1.759, "Si112": 2.409}, "bond_angles_degrees": [94.0, 101.5, 108.1, 109.9, 118.1, 120.8], "iao_charge": 1.36, "iao_charge_in_the_clean_stack": 1.81}, {"atom": "Si112", "bonds_angstrom": {"Si119": 2.35, "Si137": 2.409, "Ge101": 2.422, "Si109": 2.471}, "bond_angles_degrees": [86.3, 103.3, 104.7, 108.8, 111.0, 140.5], "iao_charge": -0.09, "iao_charge_in_the_clean_stack": 0.53}], "distances_across_the_defect_angstrom": {"Si137–Si112": 2.41}, "new_bonds_angstrom": {"Si112–Si137": 2.41, "O179–H232": 0.99, "O205–H233": 0.98}, "largest_move_of_a_host_atom_angstrom": {"within 5 Å": 0.44, "beyond": 0.17}, "localised_orbitals": [{"eV": 0.65, "spin": "both", "filling": 0.0, "share_on_the_near_atoms": 0.45, "largest_shares": {"Si112": 0.13, "Si109": 0.07, "Si137": 0.07, "Si117": 0.05}}], "included_correction_for_periodic_images_eV": 0.31}, {"charge": "+1", "net_spin_moment_mu_B": 1, "atoms": [{"atom": "H232", "bonds_angstrom": {"O179": 0.986}, "iao_charge": 0.42}, {"atom": "H233", "bonds_angstrom": {"O205": 0.991}, "iao_charge": 0.4}, {"atom": "Si137", "bonds_angstrom": {"O166": 1.611, "O179": 1.792, "O205": 1.821, "Si112": 2.474}, "bond_angles_degrees": [96.0, 96.6, 103.6, 109.1, 122.1, 124.8], "iao_charge": 1.15, "iao_charge_in_the_clean_stack": 1.81}, {"atom": "Si112", "bonds_angstrom": {"Si119": 2.351, "Ge101": 2.425, "Si109": 2.446, "Si137": 2.474}, "bond_angles_degrees": [81.1, 99.2, 100.8, 105.7, 108.0, 154.7], "iao_charge": -0.14, "iao_charge_in_the_clean_stack": 0.53}], "distances_across_the_defect_angstrom": {"Si137–Si112": 2.47}, "new_bonds_angstrom": {"Si112–Si137": 2.47, "O179–H232": 0.99, "O205–H233": 0.99}, "largest_move_of_a_host_atom_angstrom": {"within 5 Å": 0.43, "beyond": 0.15}, "hirshfeld_spins": {"Si112": 0.26, "Si137": 0.19, "Si109": 0.12, "O205": 0.05}, "hyperfine_couplings_MHz": [{"atom": "Si137", "isotope": "Si-29", "isotropic": -546.8, "principal_values": [-584.8, -532.8, -522.7]}, {"atom": "Si112", "isotope": "Si-29", "isotropic": -456.0, "principal_values": [-497.5, -442.2, -428.4]}, {"atom": "Si109", "isotope": "Si-29", "isotropic": -160.9, "principal_values": [-191.9, -146.8, -144.0]}, {"atom": "O205", "isotope": "O-17", "isotropic": -102.9, "principal_values": [-113.9, -97.8, -97.1]}], "localised_orbitals": [{"eV": 0.0, "spin": "up", "filling": 1.0, "share_on_the_near_atoms": 0.59, "largest_shares": {"Si112": 0.23, "Si137": 0.18, "Si109": 0.12, "Si100": 0.05}}, {"eV": 1.03, "spin": "down", "filling": 0.0, "share_on_the_near_atoms": 0.44, "largest_shares": {"Si112": 0.14, "Si137": 0.09, "Si109": 0.08, "Si117": 0.04}}], "included_correction_for_periodic_images_eV": 0.11}, {"charge": "0", "net_spin_moment_mu_B": 0, "atoms": [{"atom": "H232", "bonds_angstrom": {"Si137": 1.449}, "iao_charge": -0.17}, {"atom": "H233", "bonds_angstrom": {"Si112": 1.483}, "iao_charge": -0.05}, {"atom": "Si137", "bonds_angstrom": {"H232": 1.449, "O205": 1.619, "O179": 1.622, "O166": 1.635}, "bond_angles_degrees": [105.2, 105.2, 109.8, 111.3, 112.6, 112.9], "iao_charge": 1.53, "iao_charge_in_the_clean_stack": 1.81}, {"atom": "Si112", "bonds_angstrom": {"H233": 1.483, "Si109": 2.347, "Si119": 2.355, "Ge101": 2.421}, "bond_angles_degrees": [107.6, 107.7, 107.8, 108.1, 111.0, 114.4], "iao_charge": 0.06, "iao_charge_in_the_clean_stack": 0.53}], "distances_across_the_defect_angstrom": {"Si137–Si112": 4.02}, "new_bonds_angstrom": {"Si112–H233": 1.48, "Si137–H232": 1.45}, "largest_move_of_a_host_atom_angstrom": {"within 5 Å": 1.02, "beyond": 0.11}, "included_correction_for_periodic_images_eV": 0.0, "near_atoms_angstrom": {"O179": [-1.23, 0.39, -0.69], "Si137": [-0.48, 1.46, 0.28], "O166": [0.58, 0.74, 1.29], "H233": [0.84, -1.36, -0.48], "O205": [0.39, 2.51, -0.58], "Si112": [1.69, -1.3, -1.69], "H232": [-1.54, 2.09, 1.04], "Si120": [-2.43, 0.55, -1.83], "Si159": [0.86, 1.16, 2.84], "O177": [0.17, -3.07, 1.53], "Si119": [2.95, 0.7, -1.72], "O170": [-1.48, -3.26, -0.46], "O220": [-0.55, 0.94, 3.62], "Ge101": [0.24, -1.3, -3.63], "O229": [-3.01, 0.49, 2.57], "Si141": [-1.84, -0.03, 3.57], "Si155": [-0.48, -4.11, 0.48], "O175": [-0.9, 3.87, 2.36], "O176": [-1.87, 4.31, -0.14], "Si109": [2.98, -3.26, -1.77], "Si142": [-1.81, 4.82, 1.39]}}, {"charge": "−1", "net_spin_moment_mu_B": 1, "atoms": [{"atom": "H232", "bonds_angstrom": {"Si114": 1.531}, "iao_charge": -0.19}, {"atom": "H233", "bonds_angstrom": {"Si137": 1.482}, "iao_charge": -0.2}, {"atom": "Si137", "bonds_angstrom": {"H233": 1.482, "O166": 1.598, "O179": 1.602, "O205": 1.62}, "bond_angles_degrees": [103.6, 104.6, 107.6, 112.3, 113.3, 115.1], "iao_charge": 1.58, "iao_charge_in_the_clean_stack": 1.81}, {"atom": "Si112", "bonds_angstrom": {"Si109": 2.31, "Si119": 2.326, "Ge101": 2.378}, "bond_angles_degrees": [110.8, 114.2, 118.6], "iao_charge": -0.07, "iao_charge_in_the_clean_stack": 0.53}], "distances_across_the_defect_angstrom": {"Si137–Si112": 3.45}, "new_bonds_angstrom": {"Si114–H232": 1.53, "Si137–H233": 1.48}, "largest_move_of_a_host_atom_angstrom": {"within 5 Å": 0.76, "beyond": 0.83}, "hirshfeld_spins": {"Si112": 0.47, "Si109": 0.08}, "hyperfine_couplings_MHz": [{"atom": "Si112", "isotope": "Si-29", "isotropic": -289.3, "principal_values": [-416.4, -228.0, -223.5]}, {"atom": "Si137", "isotope": "Si-29", "isotropic": -174.7, "principal_values": [-194.8, -164.8, -164.6]}, {"atom": "Si100", "isotope": "Si-29", "isotropic": -35.9, "principal_values": [-44.0, -32.9, -30.7]}, {"atom": "H233", "isotope": "H-1", "isotropic": -5.2, "principal_values": [-20.7, -20.5, 25.5]}], "localised_orbitals": [{"eV": 0.52, "spin": "up", "filling": 1.0, "share_on_the_near_atoms": 0.6, "largest_shares": {"Si112": 0.35, "H233": 0.11, "Si109": 0.08, "Si100": 0.06}}], "included_correction_for_periodic_images_eV": 0.0}, {"charge": "−2", "net_spin_moment_mu_B": 0, "atoms": [{"atom": "H232", "bonds_angstrom": {"Si114": 1.533}, "iao_charge": -0.2}, {"atom": "H233", "bonds_angstrom": {"Si137": 1.456}, "iao_charge": -0.2}, {"atom": "Si137", "bonds_angstrom": {"H233": 1.456, "O179": 1.608, "O166": 1.619, "O205": 1.629}, "bond_angles_degrees": [101.5, 103.6, 106.2, 111.9, 114.3, 119.3], "iao_charge": 1.55, "iao_charge_in_the_clean_stack": 1.81}, {"atom": "Si112", "bonds_angstrom": {"Si109": 2.319, "Si119": 2.361, "Ge101": 2.418}, "bond_angles_degrees": [99.3, 103.8, 108.6], "iao_charge": -0.3, "iao_charge_in_the_clean_stack": 0.53}], "distances_across_the_defect_angstrom": {"Si137–Si112": 3.33}, "new_bonds_angstrom": {"Si114–H232": 1.53, "Si137–H233": 1.46}, "largest_move_of_a_host_atom_angstrom": {"within 5 Å": 0.85, "beyond": 0.85}, "localised_orbitals": [{"eV": 0.97, "spin": "both", "filling": 1.0, "share_on_the_near_atoms": 0.58, "largest_shares": {"Si112": 0.39, "Si109": 0.09, "H233": 0.06}}], "included_correction_for_periodic_images_eV": 0.07}], "hydrogen's_vibrations_in_r²SCAN": {"charge": "0", "stretches_with_only_that_bond's_atoms_moving_per_cm": [{"bond": "Si112–H233", "length_angstrom": 1.484, "with_H": {"harmonic": 2224, "anharmonic_fundamental": 2160}, "with_D": {"harmonic": 1600, "anharmonic_fundamental": 1567}}], "harmonic_modes_of_its_H_with_all_other_atoms_held_per_cm": [583, 663, 851, 923, 2189, 2385], "their_zero_point_energy_eV": {"H": 0.471, "D": 0.333}}, "higher_forms_with_the_passivant": {"charge +2": {"r²SCAN": [{"eV_higher": 0.25, "net_spin_moment_mu_B": 0, "new_bonds_angstrom": {"Si112–Si137": 2.4, "O177–H233": 0.97, "O205–H232": 0.98}}, {"eV_higher": 0.81, "net_spin_moment_mu_B": 0, "new_bonds_angstrom": {"Si112–Si137": 2.39, "O166–H232": 0.98, "O179–H233": 0.98}}, {"eV_higher": 1.07, "net_spin_moment_mu_B": 0, "new_bonds_angstrom": {"Si112–Si137": 2.42, "O170–H233": 0.98, "O177–H232": 0.98}}]}, "charge 0": {"r²SCAN": [{"eV_higher": 0.44, "net_spin_moment_mu_B": 0, "new_bonds_angstrom": {"Si112–H232": 1.49, "Si137–H233": 1.46}}, {"eV_higher": 2.29, "net_spin_moment_mu_B": 0, "new_bonds_angstrom": {"Si112–H233": 1.48, "Si130–Si142": 2.56, "Si137–O175": 1.64, "O175–H232": 0.98}, "broken_bonds_angstrom": {"Si130–O175": 3.2, "Si142–O175": 2.39}}, {"eV_higher": 2.72, "net_spin_moment_mu_B": 0, "new_bonds_angstrom": {"Si112–H233": 1.7, "Si114–H232": 1.53, "Si137–H233": 1.62}, "broken_bonds_angstrom": {"Si103–Si114": 2.65}}, {"eV_higher": 3.74, "net_spin_moment_mu_B": 0, "new_bonds_angstrom": {"Si112–Si137": 2.4, "Si117–Si137": 2.56, "O179–H232": 0.98, "O205–H233": 0.97}, "broken_bonds_angstrom": {"Si137–O205": 2.81}}, {"eV_higher": 3.84, "net_spin_moment_mu_B": 0, "new_bonds_angstrom": {"Si117–Si137": 2.4, "Si142–O205": 1.61, "Si155–O176": 1.62, "O177–H232": 0.97, "O186–H233": 0.97}, "broken_bonds_angstrom": {"Si117–O205": 3.47, "Si142–O176": 2.85, "Si155–O177": 3.29}}, {"eV_higher": 4.01, "net_spin_moment_mu_B": 0, "new_bonds_angstrom": {"Si117–Si137": 2.37, "Si142–O205": 1.62, "Si155–O176": 1.62, "O166–H232": 1.01, "O177–H233": 0.97}, "broken_bonds_angstrom": {"Si117–O205": 3.53, "Si142–O176": 2.83, "Si155–O177": 3.98}}, {"eV_higher": 4.59, "net_spin_moment_mu_B": 0, "new_bonds_angstrom": {"Si117–Si137": 2.34, "Si142–O205": 1.77, "O166–H233": 1.0, "O179–H232": 1.06}, "broken_bonds_angstrom": {"Si117–O205": 3.51}}, {"eV_higher": 4.67, "net_spin_moment_mu_B": 0, "new_bonds_angstrom": {"Si117–Si137": 2.37, "Si142–O205": 1.68, "O170–H233": 0.98, "O186–H232": 0.97}, "broken_bonds_angstrom": {"Si117–O205": 3.32}}]}}, "run_times": ["r²SCAN relaxation in our DFT code, 56 runs (230 to 232 atoms): 51 to 853 s each on 16 vCPUs (AMD EPYC, AMD EPYC 9755, AMD EPYC 9R45, Intel Xeon, Intel Xeon 6975P-C).", "search of the defect's forms with the learned potential PET-MAD, 6 runs (230 to 232 atoms): 179 to 431 s each on 16 vCPUs (AMD EPYC, Intel Xeon).", "r²SCAN single point with a search for lower states in our DFT code, 10 runs (230 to 232 atoms): 117 to 488 s each on 16 vCPUs (AMD EPYC, Intel Xeon).", "r²SCAN rough single points on the proposed forms in our DFT code, 15 runs (230 to 232 atoms): 49 to 194 s each on 16 vCPUs (AMD EPYC, AMD EPYC 9755, Intel Xeon).", "relaxations with a learned potential, and not DFT, 23 runs (230 to 232 atoms): 5 to 19 s each on one shared H100.", "HSE06 relaxation in our DFT code, 9 runs (230 to 232 atoms): 279 to 897 s each on 16 vCPUs (AMD EPYC, Intel Xeon, Intel Xeon 6975P-C).", "HSE06 single point with a search for lower states in our DFT code (231 atoms): 31 s on one H200.", "HSE06 single point with a search for lower states in our DFT code, 3 runs (230 atoms): 806 to 1,579 s each on 32 vCPUs (AMD EPYC, AMD EPYC 9755, Intel Xeon).", "HISS single point with a search for lower states in our DFT code, 7 runs (230 to 232 atoms): 47 to 73 s each on one H100.", "HISS single point with a search for lower states in our DFT code (231 atoms): 48 s on one H200.", "HISS single point with a search for lower states in our DFT code (230 atoms): 907 s on 32 vCPUs (Intel Xeon).", "TASK single point with a search for lower states in our DFT code, 4 runs (230 to 231 atoms): 124 to 332 s each on 16 vCPUs (AMD EPYC, AMD EPYC 9755).", "r²SCAN relaxation in our DFT code, 30 runs (231 to 232 atoms): 11 to 31 s each on one H100.", "r²SCAN single point with a search for lower states in our DFT code, 5 runs (232 atoms): 11 to 30 s each on one H100.", "HSE06 relaxation in our DFT code, 5 runs (232 atoms): 16 to 31 s each on one H100.", "HSE06 single point with a search for lower states in our DFT code, 8 runs (232 atoms): 33 to 44 s each on one H100.", "TASK single point with a search for lower states in our DFT code, 5 runs (232 atoms): 12 to 17 s each on one H100.", "r²SCAN displacements of hydrogen in our DFT code (232 atoms): 840 s on 16 vCPUs (Intel Xeon 6975P-C)."]}